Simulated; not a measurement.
{"title": "On β-ZrF₄(100), AlCl(CH₃)₂ hands one Cl to one Zr atom, and leaves with one of the surface's halogen atoms", "sort": "barrier of a ligand exchange", "process": "A model of a step in thermal atomic layer etching. Materials and reagents are varied systematically, so this pair needn't be a known or workable etch.", "equation": "F* + AlCl(CH₃)₂ → Cl* + AlF(CH₃)₂", "notation": "A star marks what is bound to the surface. Each gas is the one written molecule, though some would condense or form dimers, as those of Al and Ga do strongly.", "surface": "β-ZrF₄(100). The reacting atom is one of the top Zr atoms, chosen for its low coordination. It starts with 6 F as neighbours, of which 1 F is terminal. Only paths that hand the ligand to that atom were searched.", "series": [{"series": "On fluorides and fluorinated surfaces, AlCl(CH₃)₂ hands one Cl to a metal atom, and leaves with one of the surface's halogen atoms", "what_changes": "the surface", "here": "β-ZrF₄(100)"}, {"series": "On surfaces of ZrF₄, AlCl(CH₃)₂ hands one Cl to a metal atom, and leaves with one of the surface's halogen atoms", "what_changes": "the face or the site", "here": "β-ZrF₄(100)"}, {"series": "On β-ZrF₄(100), a reagent hands one Cl to one Zr atom, and leaves with one of the surface's halogen atoms", "what_changes": "the reagent", "here": "AlCl(CH₃)₂"}, {"series": "On β-ZrF₄(100), a compound of Al hands one Cl to one Zr atom, and leaves with one of the surface's halogen atoms", "what_changes": "the ligands that stay", "here": "AlCl(CH₃)₂"}, {"series": "On β-ZrF₄(100), Al(CH₃)₂L hands one L to one Zr atom, and leaves with one of the surface's halogen atoms", "what_changes": "the ligand L", "here": "Cl"}, {"series": "On β-ZrF₄(100), AlCl(CH₃)₂ hands one Cl after another to one Zr atom", "what_changes": "the number that the atom has already", "here": 0}], "method": {"slab": "The slab was cut from the crystal, at r²SCAN+rVV10's lattice, as a stoichiometric and nonpolar one whose ending the learned potential PET-MAD chose. Both its sides were relaxed in r²SCAN+rVV10 before its lowest atoms were held. For this record DFT relaxed all but the 54 held atoms of the slab's 160 (Zr₃₂F₁₂₈), in a periodic cell of 12.59 by 12.59 Å at 75° (1.54 nm²) that is 30 Å high.", "dft": "Plane-wave PAW DFT, with a cutoff of 570 eV (around which the plane waves fade out), the Γ point alone, Gaussian smearing of 0.02 eV and a dipole correction. Each gas is one molecule in a box, at the same cutoff. Structures were converged on r²SCAN+rVV10's own forces, to 0.03 eV/Å unless a doubt says otherwise, by our optimiser, in which a learned potential only chooses the next point. Each energy is then a single point with a search for lower electronic states, magnetic ones included. The values in HSE06-D3(BJ), rev-vdW-DF2, RPBE and ωB97M-V are such single points on r²SCAN+rVV10's structures, and not those methods' own minima or saddles. RPBE has no dispersion term, so can put a state that dispersion binds, as it does a large adsorbed molecule, far too high.", "search": "Paths were searched with the potential PET-MAD (PET-MAD-S 1.6, learned from r²SCAN without spin), with D3(BJ) added. From 15 choices of reacting atoms it relaxed 224 poses with the bonds half made, tried to climb from 44 of them to saddles, and drove the bonds from 20 other starts, and found 31 paths, repeats included. The choices were of these sorts: Al goes to a terminal F of the same Zr atom; Al goes to a terminal F that isn't bonded to that Zr atom; Al goes to a bridging F of the same Zr atom; Al goes to a bridging F that isn't bonded to that Zr atom. 5 of the lowest paths were then tried in DFT. The record gives one that runs downhill from the gas if there is one, and otherwise the lowest, preferring those without side reactions. Each saddle has a negative curvature in DFT, and was followed down on both sides. A lower path, or another reaction altogether, may exist. Any barrier between the gas and the path's start wasn't searched for in DFT. Where a path's products lie above its saddle, it was ranked mostly by their energy in the potential. The potential also searched for deeper bound states, from about 30 starts in which the ligand had already passed.", "zero_point_terms": "They are harmonic, from the vibrations of 17 atoms at and around the reacting bonds, with all the others held.", "warnings": "The optimiser's points go through the program's interface for dynamics, which can warn of a trajectory's energy whenever the search jumps to an unrelated structure. A real change of electronic state at a given structure shows against its single point, and is then listed as a doubt."}, "known_errors": ["This sort missed our check against the temperatures at which chlorosilanes begin to exchange Cl for F on fluoride powders, which tests only an order. Over 14 cases, the path's highest point over the free reagent in r²SCAN+rVV10 put 16 of 22 like pairs (73%) in the measured order, where the mark was 75% and chance gives 50%. No other reagent or sort of surface was tested. Si(CH₃)₄, which doesn't react, lay above SiCl₄ on 5 of the 5 fluorides that have both values, where the mark was 5 of 6. No single step's measured barrier was found.", "A search with twice the effort and another seed led DFT to a highest saddle or a product over 0.1 eV lower in 8 of 28 repeated cases (by up to 1.19 eV), and to another sort of outcome in 3. On bare oxides alone, it found a lower one in 4 of 7. A finer k-mesh changed 14 cases' energies by 0.003 eV on average (0.4% of their mean size), and by at most 0.01.", "Molecules and crystals passed our check of the changes between like cases, against measured or tabulated enthalpies, which include the vibrations that these energies lack. r²SCAN+rVV10's mean errors, with their shares of the enthalpies' mean size, were 0.17 eV (5%) for 19 sublimations of halides, 0.10 eV (9%) for 13 gaseous dimers and adducts, 0.31 eV (33%) for 9 gas reactions that each exchange two to four F for Cl (half of it from InF₃ alone) and 0.33 eV (35%) for 4 reactions that form gaseous acetylacetonates. In the first two groups its values mostly lie above the enthalpies. On r²SCAN+rVV10's structures the four shares were 4, 8, 50 and 52% in HSE06-D3(BJ); 11, 10, 39 and 46% in rev-vdW-DF2; 43, 42, 41 and 53% in RPBE; 4, 5, 35 and 24% in ωB97M-V.", "Energies are electronic ones, extrapolated to no smearing, with no zero-point, thermal or entropy terms and no spin–orbit coupling. They hold for this slab and coverage, and the slab's size wasn't varied for this case."], "doubts": ["Some of these results are doubtful; see the notes after them."], "reacting_bonds": {"site_and_mechanism": "Al goes to a terminal F of the same Zr atom", "bonds_to_form": ["Cl162–Zr25", "Al161–F143"], "bonds_to_break": ["Al161–Cl162"], "bonds_free_to_break_or_stay": ["F143–Zr25"]}, "outcome": "One saddle was found on the path. This path's largest rise is from the adsorbed complex to the products apart. Off this path, a larger rise is the leaving molecule's desorption (with any later settling of the surface), after the exchange, from the most strongly bound state that a separate search found.", "values": [{"quantity": "barrier", "definition": "The energy of the saddle less that of the adsorbed complex. The path itself starts 0.17 eV above the latter, and no barrier between those two was calculated.", "eV": {"r²SCAN+rVV10": 0.31, "HSE06-D3(BJ)": 0.34, "rev-vdW-DF2": 0.25, "RPBE": 0.2, "ωB97M-V": 0.28}, "agreement": "The slab's 4 methods with dispersion span 0.09 eV, or 29% of r²SCAN+rVV10's value.", "zero_point_term_to_add_eV": {"r²SCAN+rVV10": -0.01}}, {"quantity": "saddle's energy from the gas", "definition": "The energy of the saddle less that of the reactants apart. It's negative where the saddle lies below the gas's level.", "eV": {"r²SCAN+rVV10": -1.48, "HSE06-D3(BJ)": -1.36, "rev-vdW-DF2": -1.15, "RPBE": -0.05, "ωB97M-V": -1.46}, "agreement": "The slab's 4 methods with dispersion agree on the sign, and span 0.33 eV, or 22% of r²SCAN+rVV10's value. RPBE, without dispersion, has the same sign as r²SCAN+rVV10.", "zero_point_term_to_add_eV": {"r²SCAN+rVV10": 0.07}}, {"quantity": "reverse barrier", "definition": "The energy of the saddle less that of the path's end.", "eV": {"r²SCAN+rVV10": 0.25, "HSE06-D3(BJ)": 0.25, "rev-vdW-DF2": 0.21, "RPBE": 0.18, "ωB97M-V": 0.22}, "agreement": "The slab's 4 methods with dispersion span 0.04 eV, or 16% of r²SCAN+rVV10's value.", "zero_point_term_to_add_eV": {"r²SCAN+rVV10": 0.0}}, {"quantity": "largest rise", "definition": "Each method's own largest rise from one state to a later one, between the reactants and the products, among the path's states that it calculated. In r²SCAN+rVV10 it's from the adsorbed complex to the products apart.", "eV": {"r²SCAN+rVV10": 1.82, "HSE06-D3(BJ)": 1.73, "rev-vdW-DF2": 1.44, "RPBE": 0.43, "ωB97M-V": 1.8}, "agreement": "The slab's 4 methods with dispersion span 0.38 eV, or 21% of r²SCAN+rVV10's value.", "zero_point_term_to_add_eV": {"r²SCAN+rVV10": -0.07}}, {"quantity": "adsorption energy", "definition": "The energy of the adsorbed complex less that of the reactants apart. It's negative where the gas binds. That state is a chemically bound adduct, with Al161–F142 formed. Only places near the reacting sites were searched.", "eV": {"r²SCAN+rVV10": -1.79, "HSE06-D3(BJ)": -1.7, "rev-vdW-DF2": -1.4, "RPBE": -0.25, "ωB97M-V": -1.74}, "agreement": "The slab's 4 methods with dispersion agree on the sign, and span 0.39 eV, or 22% of r²SCAN+rVV10's value. RPBE, without dispersion, has the same sign as r²SCAN+rVV10.", "zero_point_term_to_add_eV": {"r²SCAN+rVV10": 0.07}}, {"quantity": "reaction energy", "definition": "The energy of the products apart less that of the reactants apart. It's negative where the step releases energy. The surface after was relaxed from this path's end, and may not be in its lowest form.", "eV": {"r²SCAN+rVV10": 0.04, "HSE06-D3(BJ)": 0.03, "rev-vdW-DF2": 0.04, "RPBE": 0.18, "ωB97M-V": 0.06}, "agreement": "The slab's 4 methods with dispersion agree on the sign, and span 0.03 eV. RPBE, without dispersion, has the same sign as r²SCAN+rVV10.", "zero_point_term_to_add_eV": {"r²SCAN+rVV10": 0.0}}, {"quantity": "reaction energy before anything leaves", "definition": "The energy of the path's end less that of the reactants apart.", "eV": {"r²SCAN+rVV10": -1.73, "HSE06-D3(BJ)": -1.61, "rev-vdW-DF2": -1.36, "RPBE": -0.24, "ωB97M-V": -1.68}, "agreement": "The slab's 4 methods with dispersion agree on the sign, and span 0.37 eV, or 21% of r²SCAN+rVV10's value. RPBE, without dispersion, has the same sign as r²SCAN+rVV10.", "zero_point_term_to_add_eV": {"r²SCAN+rVV10": 0.07}}, {"quantity": "desorption energy of what leaves", "definition": "The energy of the products apart less that of the path's end. It includes the surface's relaxation afterwards, and no barrier to it was searched for.", "eV": {"r²SCAN+rVV10": 1.77, "HSE06-D3(BJ)": 1.64, "rev-vdW-DF2": 1.39, "RPBE": 0.41, "ωB97M-V": 1.74}, "agreement": "The slab's 4 methods with dispersion agree on the sign, and span 0.38 eV, or 21% of r²SCAN+rVV10's value. RPBE, without dispersion, has the same sign as r²SCAN+rVV10.", "zero_point_term_to_add_eV": {"r²SCAN+rVV10": -0.07}}, {"quantity": "energy of the deepest bound state that a separate search found", "definition": "From the reactants apart. The potential proposed it, and DFT relaxed it. The way into it wasn't calculated. In it the exchange is done, and the molecule that is to leave is still adsorbed. It has the bonds Zr25–F143 2.12, Zr25–Cl162 2.33, F143–Al161 1.81, F150–Al161 1.86, Al161–C163 1.93 and Al161–C167 1.93 Å.", "eV": {"r²SCAN+rVV10": -2.0, "HSE06-D3(BJ)": -1.84, "rev-vdW-DF2": -1.62, "RPBE": -0.42, "ωB97M-V": -1.97}, "agreement": "The slab's 4 methods with dispersion agree on the sign, and span 0.38 eV, or 19% of r²SCAN+rVV10's value. RPBE, without dispersion, has the same sign as r²SCAN+rVV10."}, {"quantity": "rise from that state", "definition": "The energy of the leaving gas and the surface after the step, less that state's. It is the leaving molecule's desorption (with any later settling of the surface), after the exchange, from the most strongly bound state that a separate search found. It matters only if the molecule reaches that state. The other values count from the path's own states.", "eV": {"r²SCAN+rVV10": 2.04, "HSE06-D3(BJ)": 1.87, "rev-vdW-DF2": 1.65, "RPBE": 0.6, "ωB97M-V": 2.03}, "agreement": "The slab's 4 methods with dispersion span 0.39 eV, or 19% of r²SCAN+rVV10's value."}], "rate_constants": {"about": "log₁₀ of rates in s⁻¹ over one saddle at one site, by harmonic transition-state theory. Each takes its method's energies, and r²SCAN+rVV10's quantum vibrations of the atoms that the zero-point terms cover, with those under 50 cm⁻¹ raised to that. The spread is that of the methods with dispersion. It isn't the whole error, since tunnelling, other paths, anharmonic motion and the other atoms' entropy are left out. None is given where a barrier is too low for the theory, or from a molecule that the method binds by under 3kT. They haven't been checked against measurements, and aren't rates of growth or etching.", "tables": [{"of": "From the adsorbed complex over the saddle. The molecule can desorb instead, so this doesn't rank gases by how readily they react. The products lie above this saddle, so the whole step can be far slower.", "rates": [{"celsius": 150, "log10_per_second": {"r²SCAN+rVV10": 8.8, "HSE06-D3(BJ)": 8.4, "rev-vdW-DF2": 9.5, "RPBE": 10.1, "ωB97M-V": 9.1}, "spread_in_decades": 1.1}, {"celsius": 250, "log10_per_second": {"r²SCAN+rVV10": 9.5, "HSE06-D3(BJ)": 9.2, "rev-vdW-DF2": 10.1, "RPBE": 10.6, "ωB97M-V": 9.7}, "spread_in_decades": 0.9}, {"celsius": 350, "log10_per_second": {"r²SCAN+rVV10": 10.0, "HSE06-D3(BJ)": 9.7, "rev-vdW-DF2": 10.5, "RPBE": 10.9, "ωB97M-V": 10.2}, "spread_in_decades": 0.8}]}, {"of": "Backwards from the path's end over the saddle. The molecule can desorb instead, so this doesn't rank gases by how readily they react.", "rates": [{"celsius": 150, "log10_per_second": {"r²SCAN+rVV10": 9.5, "HSE06-D3(BJ)": 9.5, "rev-vdW-DF2": 10.0, "RPBE": 10.3, "ωB97M-V": 9.9}, "spread_in_decades": 0.5}, {"celsius": 250, "log10_per_second": {"r²SCAN+rVV10": 10.0, "HSE06-D3(BJ)": 10.0, "rev-vdW-DF2": 10.5, "RPBE": 10.7, "ωB97M-V": 10.4}, "spread_in_decades": 0.5}, {"celsius": 350, "log10_per_second": {"r²SCAN+rVV10": 10.4, "HSE06-D3(BJ)": 10.4, "rev-vdW-DF2": 10.8, "RPBE": 11.0, "ωB97M-V": 10.7}, "spread_in_decades": 0.4}]}]}, "notes": ["The bond Al161–F143 is already made at the path's start, so the reagent is chemically bound there, and any barrier to that bond's forming is unknown."], "states": {"about": "All of these are r²SCAN+rVV10's, unless a key names another method. An atom's number is its place in the cell, and a bonded neighbour is any atom within about 1.3 times the sum of the covalent radii, which at a saddle can be a mere contact. Energies count from the surface before the step, with any arriving gas far away. An imaginary wavenumber is from DFT's curvature along a direction that the optimiser's model gave, so its size is a lower limit. A slab's gap and edges are those of the whole thin slab at its k-points, surface states and underside included, so they aren't the material's own. Where a molecule has no bound empty level, its LUMO is a state of its box. The dipole is the whole cell's, and is positive where its positive end is on top.", "in_order": [{"state": "the surface before the step", "is": "a minimum", "lengths_Å": {"F143–Zr25": 1.88}, "bonded_neighbours_Å": {"Zr25": "F143 1.88, F133 2.02, F110 2.03, F119 2.04, F124 2.05, F116 2.12", "F143": "Zr25 1.88"}, "bader_charges_e": {"Zr25": 2.88, "F143": -0.65}, "gap_eV": {"r²SCAN+rVV10": 5.56, "HSE06-D3(BJ)": 7.06}, "band_edges_from_the_vacuum_eV": {"r²SCAN+rVV10": {"highest_filled": -10.82, "lowest_empty": -5.26}, "HSE06-D3(BJ)": {"highest_filled": -11.98, "lowest_empty": -4.92}}, "dipole_e_Å": 0.01}, {"state": "the arriving gas", "is": "a molecule of AlC₂H₆Cl", "lengths_Å": {"Al161–Cl162": 2.11}, "bonded_neighbours_Å": {"Al161": "C167 1.94, C163 1.94, Cl162 2.11", "Cl162": "Al161 2.11"}, "bader_charges_e": {"Al161": 2.36, "Cl162": -0.85}, "homo_lumo_gap_eV": {"r²SCAN+rVV10": 5.82, "HSE06-D3(BJ)": 6.49}}, {"state": "the adsorbed complex", "is": "a minimum off the path, the lowest that was found with the gas whole, which may lie at another site", "energy_eV": -1.79, "lengths_Å": {"Al161–Cl162": 2.34, "Al161–F142": 1.83, "Cl162–Zr25": 2.57}, "bonded_neighbours_Å": {"Zr25": "F143 1.88, F116 2.07, F119 2.08, F133 2.08, F110 2.12, F124 2.17, Cl162 2.57", "F142": "Al161 1.83, Zr21 2.10", "Al161": "F142 1.83, C167 1.93, C163 1.93, Cl162 2.34", "Cl162": "Al161 2.34, Zr25 2.57"}, "bader_charges_e": {"Zr25": 2.84, "F142": -0.84, "Al161": 2.42, "Cl162": -0.74, "sum over the atoms from the gas": 0.19}, "gap_eV": {"r²SCAN+rVV10": 2.08, "HSE06-D3(BJ)": 3.07}, "dipole_e_Å": 0.2, "other_bonds_since_the_reactants": "F142–Al161 formed"}, {"state": "the path's start", "is": "a minimum", "energy_eV": -1.62, "lengths_Å": {"Cl162–Zr25": 2.54, "Al161–F143": 1.84, "Al161–Cl162": 2.37, "F143–Zr25": 2.11}}, {"state": "the saddle", "is": "a saddle", "energy_eV": -1.48, "lengths_Å": {"Cl162–Zr25": 2.45, "Al161–F143": 1.81, "Al161–Cl162": 2.7, "F143–Zr25": 2.14}, "angles_deg": {"Al161–Cl162–Zr25": 87, "F143–Zr25–Cl162": 74, "Cl162–Al161–F143": 72, "Zr25–F143–Al161": 127}, "imaginary_wavenumber_per_cm": 116, "bonded_neighbours_Å": {"Zr25": "F119 2.03, F110 2.04, F133 2.06, F124 2.11, F116 2.14, F143 2.14, Cl162 2.45", "F143": "Al161 1.81, Zr25 2.14", "Al161": "F143 1.81, C163 1.93, C167 1.93, Cl162 2.70", "Cl162": "Zr25 2.45, Al161 2.70"}, "bader_charges_e": {"Zr25": 2.84, "F143": -0.85, "Al161": 2.42, "Cl162": -0.65}, "gap_eV": {"r²SCAN+rVV10": 2.06, "HSE06-D3(BJ)": 3.05}, "dipole_e_Å": 0.19}, {"state": "the path's end", "is": "a minimum", "energy_eV": -1.73, "lengths_Å": {"Cl162–Zr25": 2.36, "Al161–F143": 1.83, "Al161–Cl162": 3.71, "F143–Zr25": 2.12}, "bonded_neighbours_Å": {"Zr25": "F110 2.06, F119 2.06, F133 2.09, F143 2.12, F124 2.15, F116 2.15, Cl162 2.36", "F143": "Al161 1.83, Zr25 2.12", "Al161": "F143 1.83, F146 1.88, C163 1.93, C167 1.94", "Cl162": "Zr25 2.36"}, "bader_charges_e": {"Zr25": 2.82, "F143": -0.84, "Al161": 2.46, "Cl162": -0.58}, "gap_eV": {"r²SCAN+rVV10": 1.78, "HSE06-D3(BJ)": 2.78}, "dipole_e_Å": 0.05, "other_bonds_since_the_reactants": "F146–Al161 formed"}, {"state": "the surface after the step", "is": "a minimum", "lengths_Å": {"Cl162–Zr25": 2.32}, "bonded_neighbours_Å": {"Zr25": "F133 2.01, F110 2.03, F119 2.04, F124 2.05, F116 2.12, Cl162 2.32", "Cl162": "Zr25 2.32"}, "bader_charges_e": {"Zr25": 2.79, "Cl162": -0.56}, "gap_eV": {"r²SCAN+rVV10": 4.13, "HSE06-D3(BJ)": 5.16}, "band_edges_from_the_vacuum_eV": {"r²SCAN+rVV10": {"highest_filled": -9.35, "lowest_empty": -5.22}, "HSE06-D3(BJ)": {"highest_filled": -10.04, "lowest_empty": -4.88}}, "dipole_e_Å": 0.04}, {"state": "the leaving gas", "is": "a molecule of AlC₂H₆F", "lengths_Å": {"Al161–F143": 1.66}, "bonded_neighbours_Å": {"F143": "Al161 1.66", "Al161": "F143 1.66, C163 1.94, C167 1.94"}, "bader_charges_e": {"F143": -0.89, "Al161": 2.41}, "homo_lumo_gap_eV": {"r²SCAN+rVV10": 6.15, "HSE06-D3(BJ)": 6.69}}]}, "structures": {"about": "Positions in Å of the reacting groups and the atoms that hold them, with the vacuum along +z. The minima and saddles are r²SCAN+rVV10's. The slab is periodic in its plane, so two bonded atoms may be printed a cell apart.", "the path's start": "Zr25 15.16 11.80 17.95; F110 17.05 11.09 18.21; F116 16.02 12.86 16.38; F119 13.24 11.73 17.28; F124 15.25 10.44 16.37; F133 14.55 13.74 18.22; F143 14.57 9.99 18.85; F146 12.24 7.24 18.92; Al161 14.65 9.89 20.68; Cl162 15.28 12.16 20.46; C163 16.19 8.91 21.32; H164 16.15 8.85 22.41; H165 16.21 7.89 20.94; H166 17.14 9.38 21.06; C167 12.85 9.80 21.38; H168 12.87 9.79 22.48; H169 12.22 10.63 21.07; H170 12.36 8.88 21.06", "the saddle": "Zr25 15.12 11.75 17.98; F110 17.04 11.07 18.19; F116 16.02 12.90 16.42; F119 13.26 11.83 17.18; F124 15.27 10.46 16.33; F133 14.64 13.73 18.32; F143 14.29 9.87 18.57; F146 12.74 7.56 18.93; Al161 13.96 9.31 20.26; Cl162 15.09 11.75 20.43; C163 15.31 8.09 20.91; H164 14.94 7.59 21.80; H165 15.57 7.32 20.18; H166 16.24 8.60 21.17; C167 12.29 9.76 21.12; H168 12.31 9.32 22.12; H169 12.12 10.83 21.24; H170 11.42 9.35 20.60", "the path's end": "Zr25 15.13 11.77 18.03; F110 17.05 11.05 18.14; F116 16.04 12.93 16.45; F119 13.25 11.68 17.20; F124 15.30 10.42 16.36; F133 14.38 13.72 18.13; F143 14.37 9.92 18.75; F146 12.95 7.63 18.95; Al161 13.79 8.84 20.11; Cl162 15.40 12.18 20.34; C163 15.30 7.93 20.89; H164 14.98 7.39 21.79; H165 15.80 7.21 20.24; H166 16.06 8.65 21.21; C167 12.36 9.66 21.11; H168 12.34 9.22 22.12; H169 12.49 10.74 21.24; H170 11.37 9.52 20.68", "the deeper bound state": "Zr25 15.25 11.90 17.94; F110 17.07 10.90 18.17; F116 15.97 12.85 16.19; F119 13.28 11.66 17.20; F124 15.28 10.36 16.50; F133 14.29 13.71 18.19; F143 16.66 13.22 18.81; F150 19.39 13.29 18.89; Al161 17.95 13.52 20.05; Cl162 14.54 10.89 19.92; C163 17.83 15.41 20.45; H164 18.78 15.85 20.78; H165 17.46 16.01 19.63; H166 17.11 15.55 21.27; C167 17.97 12.07 21.33; H168 17.56 11.13 20.95; H169 18.98 11.85 21.68; H170 17.38 12.35 22.21"}, "notes_on_the_results": {"doubts": ["The highest saddle lies 0.9 eV above the top of the potential's best path. Either the potential is that far off here, or DFT has lost a lower route."]}, "run_times": ["search for a molecule's low forms with the learned potential OrbMol-v2, 2 runs (10 atoms): 18 to 21 s each on 8 vCPUs (AMD EPYC).", "search for the step's paths with the learned potential PET-MAD and D3(BJ) (170 atoms): 7,859 s on 16 vCPUs (AMD EPYC).", "r²SCAN+rVV10 relaxation, with the learned potential PET-MAD choosing the steps, 13 runs (160 to 170 atoms): 44 to 331 s each on 16 vCPUs (AMD EPYC, Intel Xeon).", "r²SCAN+rVV10 single point, with a search for lower electronic states, 16 runs (160 to 170 atoms): 111 to 375 s each on 16 vCPUs (AMD EPYC, Intel Xeon).", "r²SCAN+rVV10 relaxation of a molecule in the DFT code, with the learned potential PET-MAD choosing the steps, 3 runs (10 atoms): 19 to 31 s each on 8 vCPUs (AMD EPYC).", "r²SCAN+rVV10 single point of a molecule in the DFT code, with a search for lower electronic states, 5 runs (10 atoms): 26 to 54 s each on 8 vCPUs (AMD EPYC).", "r²SCAN+rVV10 search for saddles and their ends in the DFT code, with the learned potential PET-MAD choosing the steps (170 atoms): 1,490 s on 16 vCPUs (AMD EPYC).", "rev-vdW-DF2 single point of a molecule in the DFT code, with a search for lower electronic states, 4 runs (10 atoms): 18 to 37 s each on 8 vCPUs (AMD EPYC).", "RPBE single point of a molecule in the DFT code, with a search for lower electronic states, 4 runs (10 atoms): 11 to 16 s each on 8 vCPUs (AMD EPYC).", "HSE06-D3(BJ) single point of a molecule in the DFT code, with a search for lower electronic states, 4 runs (10 atoms): 29 to 37 s each on 8 vCPUs (AMD EPYC).", "ωB97M-V single point of a molecule in the DFT code, with a search for lower electronic states, 2 runs (10 atoms): 50 to 73 s each on 8 vCPUs (AMD EPYC).", "rev-vdW-DF2 single point, with a search for lower electronic states, 4 runs (160 to 170 atoms): 52 to 116 s each on 16 vCPUs (AMD EPYC, Intel Xeon).", "RPBE single point, with a search for lower electronic states, 4 runs (160 to 170 atoms): 42 to 82 s each on 16 vCPUs (AMD EPYC).", "HSE06-D3(BJ) single point, with a search for lower electronic states, 3 runs (160 atoms): 20 to 23 s each on one H200.", "ωB97M-V single point, with a search for lower electronic states, 3 runs (160 atoms): 55 to 68 s each on one H200.", "rev-vdW-DF2 single points on 4 structures in the DFT code, with a search for lower electronic states (170 atoms): 278 s on 16 vCPUs (AMD EPYC).", "RPBE single points on 4 structures in the DFT code, with a search for lower electronic states (170 atoms): 195 s on 16 vCPUs (AMD EPYC).", "HSE06-D3(BJ) single points on 4 structures in the DFT code, with a search for lower electronic states (170 atoms): 91 s on one H100.", "ωB97M-V single points on 4 structures in the DFT code, with a search for lower electronic states (170 atoms): 253 s on one H200.", "r²SCAN+rVV10 force constants by finite differences in the DFT code, 5 runs (160 to 170 atoms): 439 to 1,649 s each on 16 vCPUs (AMD EPYC).", "r²SCAN+rVV10 force constants by finite differences in the DFT code, 2 runs (10 atoms): 241 to 343 s each on 8 vCPUs (AMD EPYC).", "search for bound states with the learned potential PET-MAD and D3(BJ) (170 atoms): 527 s on 16 vCPUs (Intel Xeon).", "HSE06-D3(BJ) single point, with a search for lower electronic states (170 atoms): 36 s on one H100.", "ωB97M-V single point, with a search for lower electronic states (170 atoms): 60 s on one H100.", "search for low forms with the learned potential PET-MAD and D3(BJ) (160 atoms): 1,865 s on 16 vCPUs (Intel Xeon).", "r²SCAN+rVV10 relaxation of a molecule in the DFT code, with the learned potential OrbMol-v2 choosing the steps, 2 runs (10 atoms): 19 to 28 s each on 16 vCPUs (AMD EPYC).", "a run of the DFT code that needed more memory, 2 runs (10 atoms): 33 to 49 s each on 8 vCPUs (AMD EPYC).", "ωB97M-V single point of a molecule in the DFT code, with a search for lower electronic states, 2 runs (10 atoms): 17 to 19 s each on one H200."]}